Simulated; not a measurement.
{"film": "amorphous In–Ga–Zn oxide (In:Ga:Zn = 2:2:1)", "defect": "one added H", "method": "Plane-wave PAW DFT in VASP 6.6.1, with the potentials In_d, Ga_d_GW, Zn, O and H, at 450 eV, in a periodic amorphous cell of about 72 metal atoms, made self-consistent at the one k-point (¼, ¼, ¼). Each run begins with a rough one in PBEsol, which in a charged cell gives a BRMIX warning, as it starts from neutral atoms. Every run is a single point at a structure that r²SCAN relaxed in our DFT code, in a cell that a learned potential had quenched. A defect's structure is a minimum from a search about one site. It needn't be the lowest there, nor its charge the stable one. The cell has one defect for about 100 O, and a uniform background cancels any charge. Its O are matched to the perfect film's by the least movement, which also names any vacant site, and a distance from the defect is from the nearest of that site and its H. r²SCAN and LAK are meta-GGAs, and HSE06 is a screened hybrid. A quadrupole coupling, as NMR sees it, is C_Q = eQV_zz/h, where V_zz is the largest principal value in size of the electric field gradient at the nucleus, with the atoms at rest and no spin. η is that tensor's asymmetry, from 0 to 1, and near 1 the sign of C_Q means little. Q is 2.85783 for ²H, −25.58 for ¹⁷O, 772 for ¹¹⁵In, 107 for ⁷¹Ga and 122 for ⁶⁷Zn, in mb (Pyykkö, Mol. Phys. 116, 1328, 2018), the last good to 8%. The cores are frozen, so their polarisation is left out. The atoms described are any H, any hydroxyl's O, the nearest metal to any H on metal and, where electrons are trapped, the nearby metal or pair of metals whose spheres gain most s electrons in r²SCAN. Beside an H, those must also match the metals that hold the electrons in our DFT code. If that leaves no O or no metal, the most changed one is added, which is that within 4 Å whose 1s level the defect moves most, up or down. In, Ga and Zn count as bonded to O within 2.65, 2.35 and 2.5 Å, and to H within 2.45, 2.2 and 2.25, and H to O within 1.3.", "film's_making": "The film is modelled by 8 cubic, periodic and stoichiometric cells of 168 atoms, with no surface and no hydrogen of their own. A learned potential cooled each from a melt, at 10 K/ps from 1,900 to 700 K, at no pressure. r²SCAN relaxed the cells to zero pressure, though a cube keeps a shear stress of about 1 GPa, and aged them: it put a vacancy (neutral, and +2) or a proton at each O, or a hydride beside each metal atom, relaxed, undid that and relaxed again, and kept any form that was over 0.04 eV lower with no O–O or metal–metal bond. A wider search can still find lower ones. A sputtered or ALD film isn't made so, and its structure may differ.", "known_errors": "Against PySCF's r²SCAN with all electrons in 11 small molecules, the gradients at In, Ga and Zn were on average 10 to 12% too small with the usual potentials, and 2 to 4% with semicore ones, which free the next s and p shells. With either they were about 4% too small at O, and 3% too large at H. In four cells of amorphous InGaZnO₄, semicore potentials raised In's by 10%, Ga's by 9% and Zn's by 4%. No value here is corrected for that. In five defects' cells with the usual potentials, a cutoff of 600 eV or four k-points moved an element's in r²SCAN by under 1% on average. No larger cell was tried, and no second code has repeated a film.", "lab_check": "Against seven measured couplings of Zn, Ga and O in crystalline oxides and hydroxides, r²SCAN's median miss was 20%, which misses our bar of 15%, LAK's 20% and HSE06's 18%. r²SCAN's were 20 to 26% too small at three Ga, 43% at the one Zn, and up to 17% too large at three O. With semicore potentials, which we tried afterwards, its median miss was 18%. We found none at In or H, or in a film.", "series": "Quadrupole couplings: added H atoms in amorphous In–Ga–Zn oxide (In:Ga:Zn = 2:2:1)", "cell": {"name": "cell 7, site 88", "atoms_with_no_defect": "In28 Ga28 Zn14 O98", "side_Å": 12.85, "film's_density_g/cm³": 5.88}, "charge": "−1", "hydrogen_is": "a hydroxyl", "atoms_within_4_Å_of_the_defect_or_described_below,_by_their_numbers_in_this_cell,_xyz_in_Å": "H 168: 0.00 0.00 0.00; O 128: 0.04 -0.75 0.63; O 96: -0.33 0.59 -1.68; In 8: -1.03 -2.18 -0.59; Zn 56: -0.21 -0.16 2.50; O 135: -1.29 2.37 0.70; In 1: 0.74 2.37 -1.41; Zn 61: -2.26 0.78 -1.86; O 131: 0.94 1.45 2.64; In 27: 2.64 -1.84 0.10; O 117: -3.26 0.55 -0.15; O 126: 1.32 3.09 0.51; O 151: -2.17 -2.39 1.24; O 88: 0.79 -3.35 -0.43; Zn 66: 2.90 -0.12 -1.92; O 98: -0.25 -2.31 -2.60; Ga 54: -0.05 2.87 1.99; O 93: 3.03 -0.60 1.74; O 113: -2.25 0.56 2.68; In 15: 0.01 -0.51 -3.54; O 164: 2.74 1.77 -1.54; Ga 42: 2.72 1.13 2.31; Ga 41: -3.04 1.77 1.29", "about_this_form": ["Its H is bonded as at charge +1, and metals nearby trap the two further electrons. Except in Ga-rich films with no In, such forms nearly always lie over their site's form at +1 in HSE06, even with the Fermi level at the conduction edge.", "The film doesn't go back once this defect is undone, so its changes include a lasting rearrangement."], "nuclei": [{"nucleus": "²H of atom 168", "is": "a hydroxyl's H", "neighbours_(and_how_many_O_each_metal_has)": "nearest O at 0.983 and 1.81 Å; its O has Zn at 1.98 Å (4 O), In at 2.16 Å (5 O)", "C_Q_MHz": {"r²SCAN": 0.243, "LAK": 0.242, "HSE06": 0.244}, "η": {"r²SCAN": 0.06, "LAK": 0.06, "HSE06": 0.06}}, {"nucleus": "¹⁷O of atom 128", "is": "a hydroxyl's O", "neighbours_(and_how_many_O_each_metal_has)": "Zn at 1.98 Å (4 O), In at 2.16 Å (5 O); H at 0.983 Å", "from_the_defect_Å": 0.98, "in_the_perfect_film": "In at 2.07 Å (6 O), In at 2.17 Å (5 O), In at 2.28 Å (5 O), In at 2.32 Å (6 O)", "moved_from_there_Å": 2.74, "in_the_perfect_film_in_r²SCAN": {"C_Q_MHz": 1.41, "η": 0.82}, "C_Q_MHz": {"r²SCAN": 5.42, "LAK": 5.35, "HSE06": 5.6}, "η": {"r²SCAN": 0.72, "LAK": 0.85, "HSE06": 0.68}}, {"nucleus": "¹¹⁵In of atom 27", "is": "a metal with a share of the trapped electrons", "neighbours": "O at 2.10, 2.33, 2.44 and 2.46 Å; nearest metal Zn at 2.66 Å", "from_the_defect_Å": 3.22, "in_the_perfect_film": "O at 2.09, 2.09, 2.15, 2.22, 2.32 and 2.44 Å; nearest metal Ga at 3.14 Å", "moved_from_there_Å": 0.65, "s_electrons_gained_in_r²SCAN": 0.18, "in_the_perfect_film_in_r²SCAN": {"C_Q_MHz": -240, "η": 0.69}, "C_Q_MHz": {"r²SCAN": -357, "LAK": -363, "HSE06": -380}, "η": {"r²SCAN": 0.74, "LAK": 0.73, "HSE06": 0.72}}], "other_atoms_within_4_Å": {"columns": "the atom (and its neighbours), its distance from the defect in Å, C_Q in MHz in the perfect film in r²SCAN, the same here in r²SCAN, LAK and HSE06, and η here in r²SCAN", "rows": ["O 96 (In2Zn, was In3Zn) 1.81 -2.71 -3.43 -3.23 -3.62 0.69", "In 8 (5 O) 2.48 -384 315 310 333 0.25", "Zn 56 (4 O, was 3 O) 2.51 39.3 -13.9 -14.1 -14.2 0.58", "O 135 (Ga2Zn, was InGa2Zn) 2.79 2.94 3.73 3.46 3.92 0.47", "In 1 (5 O, was 6 O) 2.85 -149 -139 -137 -145 0.85", "Zn 61 (4 O) 3.03 -11.2 10.7 10.9 11.0 0.28", "O 131 (Ga2Zn) 3.15 5.99 5.03 4.68 5.21 0.85", "O 117 (Ga2Zn) 3.31 5.34 5.31 4.99 5.49 0.27", "O 126 (In2GaZn) 3.40 2.89 3.14 2.95 3.28 0.91", "O 151 (InGa2Zn, was InZn2) 3.46 5.22 3.06 2.94 3.12 0.84", "O 88 (In4, was In2Zn) 3.47 3.08 -1.41 -1.40 1.49 0.86", "Zn 66 (3 O, was 4 O) 3.48 27.9 23.8 24.5 24.8 0.38", "O 98 (In3) 3.49 4.28 5.50 5.05 5.81 0.11", "Ga 54 (5 O) 3.49 7.6 11.2 11.4 11.6 0.54", "O 93 (In2Ga) 3.54 5.83 5.41 5.00 5.67 0.20", "O 113 (Ga2Zn2, was Ga2Zn) 3.54 3.67 1.75 -1.66 1.85 0.99", "In 15 (5 O) 3.58 256 205 204 217 0.78", "O 164 (InZn2) 3.61 4.89 3.59 3.37 3.78 0.36", "Ga 42 (4 O) 3.74 -16.6 16.9 17.0 17.8 0.95", "Ga 41 (5 O) 3.75 -21.3 12.4 12.5 12.7 0.26"]}, "run_times": ["r²SCAN ground state, with core levels and field gradients, in VASP, 2 runs (168 to 169 atoms): 842 to 848 s each on 16 vCPUs (AMD EPYC).", "LAK ground state, with core levels and field gradients, in VASP (169 atoms): 1,086 s on 16 vCPUs (AMD EPYC).", "HSE06 ground state, with core levels and field gradients, in VASP (169 atoms): 3,166 s on 16 vCPUs (AMD EPYC)."]}